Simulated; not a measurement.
{"formula": "Y3InGe2", "space_group": "Pnma", "property": "electric field gradients and quadrupole couplings", "method": {"name": "r²SCAN", "program": "dft", "known_error": "In our tests on 74 crystals, none a known magnet or with a U, 83 quadrupole couplings lay typically 10% from the measured ones, but small ones can be far off, and in four salts with nearly degenerate d orbitals Fe's Mössbauer splittings were mostly 1.6 to 3 times too large."}, "notes": ["The gradients are for atoms at rest. Vzz is the tensor's principal value of largest size. A coupling is the size of eQVzz/h, for the isotope's tabulated quadrupole moment Q (Stone, IAEA, INDC(NDS)-0833, 2021). A site's number counts its element's sites in the structure's order.", "Spin–orbit coupling is left out, which can move the gradients at and beside In. In our tests it moved some heavy elements' by next to nothing, and Bi's in Bi₂Se₃ by over half.", "The gradients are those of the magnetic state, whose order, uneven filling of the orbitals or slight distortion can give a site a gradient or an asymmetry that the structure's symmetry forbids. Where it makes a site's atoms differ, the largest is given. An NQR line leaves out the hyperfine field of that order, which would split it."], "caution": "Some of these results are doubtful; see the notes after them.", "values": {"sites": {"Y1": {"Vzz_1e21_V_per_m2": 1.12, "asymmetry": 0.91}, "Y2": {"Vzz_1e21_V_per_m2": 4.18, "asymmetry": 0.28}, "Y3": {"Vzz_1e21_V_per_m2": 3.25, "asymmetry": 0.48}, "In": {"Vzz_1e21_V_per_m2": -8.03, "asymmetry": 0.29, "Vzz_axis": "at 85° to its shortest bond (to Ge)", "isotope": "115In", "quadrupole_coupling_size_MHz": 150, "highest_NQR_line_MHz": 24.8}, "Ge1": {"Vzz_1e21_V_per_m2": -7.36, "asymmetry": 0.91, "isotope": "73Ge", "quadrupole_coupling_size_MHz": 34.9, "highest_NQR_line_MHz": 5.4}, "Ge2": {"Vzz_1e21_V_per_m2": -5.38, "asymmetry": 0.12, "isotope": "73Ge", "quadrupole_coupling_size_MHz": 25.5, "highest_NQR_line_MHz": 4.24}}}, "structure": {"cell": {"a": 11.904, "b": 4.267, "c": 11.765}, "sites": [["Y", "4c", 0.051, 0.25, 0.1186], ["Y", "4c", 0.1922, 0.25, 0.8119], ["Y", "4c", 0.369, 0.25, 0.0685], ["In", "4c", 0.1374, 0.25, 0.3647], ["Ge", "4c", 0.3192, 0.25, 0.5074], ["Ge", "4c", 0.4926, 0.25, 0.8164]], "relaxed_in": "r²SCAN", "starting_structure": "a guess, made by putting other elements into a known structure and scaling its cell"}, "ground_state": {"method": "r²SCAN", "program": "dft", "energy_above_hull_meV_per_atom": 169, "magnetic_order": "ferromagnetic", "kind_of_order_is_decided_in_this_method": false}, "notes_on_the_results": {"notes": ["By Löwdin's projections, In's p orbital along the axis of Vzz holds 0.96 electrons, and the two across it 0.71 each on average. These counts move charge from anions to cations, so they compare only between sites with like neighbours, and to about 0.03 electron. In our tests such counts followed large changes of a gradient, but not always those of about 10%.", "At Y1, Y2, Y3, Ge1 and Ge2, a coarser mesh of k-points may change the gradient by up to a quarter, or by 0.04 × 10²¹ V/m² where it is small.", "Where the asymmetry is near 1, Vzz's sign and axis say little.", "The remaining notes are on the crystal's structure and ground state.", "The magnetic order is undecided, since a rougher run with opposed spins, which are slight within the atomic spheres, ended near or below parallel spins and wasn't followed up. DFT often gives a metal weak moments that the real one lacks, so this one's may not be real."]}, "run_times": {"this_property": ["r²SCAN single point with electric field gradients, 2 runs (24 atoms, spin-polarised): 2.0 min (144 k-points) and 3.8 min (320 k-points) on 16 vCPUs (Intel Xeon).", "r²SCAN single point (24 atoms, 144 k-points, spin-polarised): 1.9 min on 16 vCPUs (Intel Xeon).", "Together these used 2.0 vCPU-hours."]}}